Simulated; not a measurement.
{"material": "amorphous SiO₂/largely crystalline HfO₂ with an oxide layer of 75% Te and 25% Ga", "family": "dipole layers between amorphous silica and largely crystalline hafnia", "design": {"dopant": "Ga", "codopant": "Te", "share": 75}, "added_cations_1e14_per_cm2": {"Ga": 1.81, "Te": 5.44}, "method": "Learned potentials made this structure. NEP89 quenched the two films, and PET-MAD relaxed them, and then, with every mass set to 25 u, melted the middle of the stack at 5000 K, held it at 3200 K for 4.5 ps, cooled it to 1400 K in 9 ps and then to 100 K, and relaxed it. r²SCAN at 500 eV (PAW, Γ point, dipole correction) then relaxed it for up to 12 steps, towards 0.12 eV/Å. Atoms tagged 0 stayed where the potentials put them, and those tagged 2 moved as one body. The undoped stacks' and crystalline oxides' values were calculated beforehand in the DFT code, with the same PAW files. A threshold shift is the vacuum step of a blank, which is the same stack with a layer of HfO₂, less this stack's.", "check_against_measurements": "This method missed its check: for six elements, differences between mean shifts were 0.32 V off, where 0.25 was allowed and predicting no change gives 0.44. That supports a large change's direction, and not its size. The other quantities are unchecked. No measured shift was compared for Ga. No measured shift was compared for Te.", "limits": "There is no silicon channel, gate metal or fixed charge, and the layer was put at the interface by hand. The potentials have no explicit long-range electrostatics. PET-MAD's energies favour large dipoles more than r²SCAN's do, so it probably exaggerates differences between layers. The slab's free faces can set its gap. The melt's height is fixed by an assumed volume for each oxide, which the added thickness mostly repeats.", "note": "This is one small glass. Its step scatters from glass to glass by 0.6 to 1.2 V, depending on the layer, so only the mean of many is a prediction. A state's shares are as the DFT code divides it among the atoms, and another division would give other shares.", "zero_of_the_shifts": "The blank only adds HfO₂ to HfO₂, which should shift nothing, yet its vacuum step lies 0.26 ± 0.05 V from that of the stack with no layer, for an unknown cause. So the zero of these shifts is unsure by about that much, and those from the blank were mostly more negative than the measured ones.", "threshold_shift_of_all_cells_V": {"mean": -0.64, "standard_error": 0.068, "cells": 127, "mean_from_the_stack_with_no_layer": -0.374}, "r2SCAN": {"vacuum_step_hafnia_less_silica_eV": -0.296, "slab_gap_eV": 3.302, "highest_filled_state_shares": {"Si": 0.0, "O": 0.95, "Hf": 0.05, "Ga": 0.0, "Te": 0.0}, "lowest_empty_state_shares": {"Si": 0.01, "O": 0.42, "Hf": 0.06, "Ga": 0.0, "Te": 0.51}, "threshold_shift_V": -1.725, "largest_force_left_eV_per_angstrom": 1.746, "dopants": {"Ga": {"effective_coordination_number": 4.21, "oxygen_bond_angstrom": 1.858, "share_of_its_oxygens_on_Si": 0.0, "share_of_its_oxygens_on_Hf": 0.86}, "Te": {"effective_coordination_number": 3.16, "oxygen_bond_angstrom": 1.909, "share_of_its_oxygens_on_Si": 0.2, "share_of_its_oxygens_on_Hf": 0.65}}, "Si_O_Si_bridges": 45, "oxygens_on_one_Si": 6, "O_O_bonds": 0}, "structure_from_the_learned_potentials": {"cell_angstrom": [10.5, 10.5, 30.0], "elements": "Si O O Si O O Si O O O O O O O O O O O Si Si O Si O O O O Si Si O O Si O O Si Si O Si O Si Si O O O O Si Si O O O O O O O Si Si O O O Si Si Si O O Si O O O Si O O O Si O Hf Hf O Hf O O O Hf O O Hf O O O O O O Hf Hf Hf O O O O Hf O Hf Hf O O Hf Hf O O Hf O Hf Hf O Hf O Hf O Hf O O O O O Hf O O Hf O O O Hf O O O O O O O O O O O Hf O Hf O O O O O Ga Ga Te O Te O O Te O O Te Te O O Te O O O", "tags": "11011001011100100110111101100100010001010000011110010010001101101000101011122212211221222112121122221112122112222112111122112212112121122122111211111111111111111111111", "positions_angstrom": [[3.034, 9.168, 11.042], [3.608, 6.791, 9.835], [6.627, 9.704, 5.572], [9.05, 0.549, 11.04], [8.699, 5.456, 14.5], [6.718, 4.893, 7.766], [4.509, 2.993, 8.479], [5.887, 2.919, 9.353], [7.6, 8.615, 7.864], [10.446, 10.295, 11.395], [5.354, 6.025, 11.632], [7.984, 10.189, 10.136], [5.556, 5.339, 5.428], [1.045, 4.351, 6.089], [4.168, 9.779, 10.046], [8.348, 3.036, 8.429], [1.243, 9.675, 5.703], [7.397, 4.932, 10.247], [0.98, 5.549, 11.292], [0.204, 8.68, 6.479], [3.571, 7.981, 12.006], [8.306, 1.239, 14.079], [2.601, 10.33, 12.065], [0.774, 6.601, 10.081], [4.457, 6.346, 7.548], [8.886, 2.751, 14.298], [3.83, 6.496, 11.404], [7.862, 9.688, 6.649], [9.864, 2.401, 6.392], [0.485, 4.122, 10.768], [4.021, 10.445, 8.588], [7.293, 3.114, 5.981], [2.915, 6.08, 5.455], [0.487, 2.724, 9.986], [3.371, 5.82, 8.611], [4.822, 3.277, 6.899], [7.117, 3.914, 9.009], [9.375, 8.112, 9.953], [1.555, 5.878, 6.345], [6.897, 6.249, 11.09], [3.652, 4.265, 9.028], [3.831, 10.454, 5.468], [1.917, 5.953, 7.926], [3.85, 1.557, 8.678], [6.113, 4.17, 6.427], [1.226, 0.689, 11.928], [6.864, 7.613, 10.166], [0.063, 5.895, 12.573], [6.664, 1.513, 14.275], [1.891, 1.73, 6.321], [5.171, 9.845, 7.607], [1.573, 1.784, 10.761], [8.015, 0.734, 7.137], [0.844, 2.901, 6.826], [9.2, 6.428, 13.297], [9.223, 9.119, 5.971], [2.683, 10.059, 7.753], [0.941, 3.118, 8.439], [0.437, 8.116, 9.537], [7.918, 8.652, 9.491], [2.395, 0.167, 6.266], [2.56, 5.543, 11.819], [8.34, 0.826, 12.489], [8.362, 2.306, 6.958], [1.718, 8.87, 10.172], [4.749, 7.971, 5.549], [0.517, 7.113, 6.088], [4.431, 6.442, 5.934], [7.971, 6.572, 12.258], [0.293, 8.938, 8.086], [9.574, 1.913, 10.289], [5.069, 9.499, 6.008], [9.718, 7.784, 14.031], [2.157, 1.78, 18.371], [2.004, 0.904, 15.097], [3.661, 9.158, 22.752], [4.778, 7.41, 23.041], [6.143, 0.407, 24.513], [2.35, 3.682, 17.466], [3.66, 5.664, 22.753], [4.776, 0.409, 23.038], [8.032, 8.206, 17.441], [6.379, 2.59, 18.286], [7.442, 9.152, 24.142], [3.661, 2.161, 22.751], [4.794, 7.454, 20.948], [8.911, 5.656, 22.753], [6.188, 2.153, 22.555], [8.586, 0.403, 24.564], [10.315, 7.456, 20.869], [9.056, 7.572, 19.153], [2.193, 9.157, 24.146], [4.084, 5.851, 19.947], [3.337, 3.911, 24.565], [10.376, 9.123, 18.59], [5.542, 9.882, 13.348], [8.586, 3.901, 24.562], [4.776, 3.912, 23.039], [8.591, 7.405, 24.57], [7.438, 2.152, 24.139], [4.835, 10.091, 15.327], [10.066, 0.346, 20.908], [8.824, 5.639, 19.534], [2.19, 2.159, 24.141], [9.872, 10.329, 16.9], [0.894, 3.91, 24.515], [8.913, 9.152, 22.752], [0.578, 5.5, 20.359], [2.988, 9.513, 14.971], [10.03, 7.404, 23.044], [10.026, 3.904, 23.039], [0.942, 9.148, 22.561], [7.441, 5.654, 24.142], [3.449, 1.026, 16.642], [5.94, 9.167, 20.4], [3.342, 7.412, 24.572], [1.0, 9.37, 20.41], [7.574, 8.003, 20.319], [0.553, 2.539, 19.182], [4.845, 0.354, 20.98], [6.189, 9.151, 22.557], [6.149, 7.405, 24.515], [9.457, 2.101, 20.13], [1.404, 6.869, 15.762], [6.144, 3.908, 24.513], [2.19, 5.66, 24.145], [2.112, 0.118, 19.496], [0.938, 2.153, 22.557], [5.079, 4.083, 20.892], [5.671, 2.128, 20.265], [6.189, 5.655, 22.557], [6.966, 0.39, 19.76], [0.939, 5.653, 22.559], [10.055, 3.912, 21.005], [2.383, 4.894, 20.212], [3.337, 0.411, 24.563], [8.91, 2.152, 22.749], [3.521, 6.318, 17.974], [0.899, 7.404, 24.52], [0.895, 0.409, 24.514], [8.986, 1.162, 18.157], [7.169, 5.1, 20.581], [2.266, 7.758, 19.849], [10.027, 0.404, 23.039], [8.736, 0.284, 15.283], [0.888, 1.125, 13.416], [5.443, 8.613, 18.464], [4.061, 1.347, 14.122], [5.976, 0.549, 16.737], [7.189, 0.955, 18.02], [4.875, 2.179, 17.244], [5.406, 1.181, 12.833], [0.857, 1.106, 16.797], [2.029, 7.516, 17.901], [4.044, 2.177, 19.015], [5.993, 5.707, 19.171], [7.426, 4.009, 14.677], [0.532, 6.397, 18.397], [5.668, 8.323, 15.712], [6.255, 7.419, 17.256], [1.172, 8.098, 14.392], [4.748, 3.591, 16.042], [2.098, 2.944, 14.856], [2.969, 4.28, 15.823], [0.591, 9.542, 15.454], [7.598, 3.165, 20.417], [6.563, 4.013, 13.084]]}, "structure_after_r2SCAN": {"cell_angstrom": [10.5, 10.5, 30.0], "elements": "Si O O Si O O Si O O O O O O O O O O O Si Si O Si O O O O Si Si O O Si O O Si Si O Si O Si Si O O O O Si Si O O O O O O O Si Si O O O Si Si Si O O Si O O O Si O O O Si O Hf Hf O Hf O O O Hf O O Hf O O O O O O Hf Hf Hf O O O O Hf O Hf Hf O O Hf Hf O O Hf O Hf Hf O Hf O Hf O Hf O O O O O Hf O O Hf O O O Hf O O O O O O O O O O O Hf O Hf O O O O O Ga Ga Te O Te O O Te O O Te Te O O Te O O O", "tags": "11011001011100100110111101100100010001010000011110010010001101101000101011122212211221222112121122221112122112222112111122112212112121122122111211111111111111111111111", "positions_angstrom": [[2.942, 9.243, 11.077], [3.54, 6.83, 9.81], [6.627, 9.704, 5.572], [8.94, 0.65, 11.017], [8.781, 5.82, 14.591], [6.718, 4.893, 7.766], [4.509, 2.993, 8.479], [5.892, 2.912, 9.335], [7.6, 8.615, 7.864], [10.314, 10.364, 11.404], [5.287, 6.061, 11.529], [7.914, 10.248, 10.092], [5.556, 5.339, 5.428], [1.045, 4.351, 6.089], [4.088, 9.827, 10.072], [8.348, 3.036, 8.429], [1.243, 9.675, 5.703], [7.347, 4.932, 10.256], [0.919, 5.63, 11.31], [0.204, 8.68, 6.479], [3.526, 8.054, 11.999], [7.891, 1.729, 13.835], [2.464, 10.406, 12.096], [0.72, 6.632, 10.049], [4.457, 6.346, 7.548], [8.568, 3.21, 13.974], [3.767, 6.566, 11.387], [7.862, 9.688, 6.649], [9.864, 2.401, 6.392], [0.492, 4.176, 10.77], [4.021, 10.445, 8.588], [7.293, 3.114, 5.981], [2.915, 6.08, 5.455], [0.454, 2.785, 9.98], [3.371, 5.82, 8.611], [4.822, 3.277, 6.899], [7.117, 3.914, 9.009], [9.331, 8.174, 9.959], [1.555, 5.878, 6.345], [6.841, 6.287, 11.058], [3.652, 4.265, 9.028], [3.831, 10.454, 5.468], [1.917, 5.953, 7.926], [3.85, 1.557, 8.678], [6.113, 4.17, 6.427], [1.096, 0.77, 11.879], [6.81, 7.642, 10.121], [-0.013, 6.039, 12.549], [6.283, 2.13, 13.75], [1.891, 1.73, 6.321], [5.171, 9.845, 7.607], [1.537, 1.791, 10.682], [8.015, 0.734, 7.137], [0.844, 2.901, 6.826], [9.143, 6.659, 13.241], [9.223, 9.119, 5.971], [2.683, 10.059, 7.753], [0.941, 3.118, 8.439], [0.388, 8.151, 9.553], [7.876, 8.693, 9.495], [2.395, 0.167, 6.266], [2.501, 5.626, 11.812], [8.166, 1.028, 12.384], [8.362, 2.306, 6.958], [1.627, 8.938, 10.216], [4.749, 7.971, 5.549], [0.517, 7.113, 6.088], [4.431, 6.442, 5.934], [7.914, 6.62, 12.202], [0.293, 8.938, 8.086], [9.535, 1.997, 10.284], [5.069, 9.499, 6.008], [9.487, 8.138, 13.74], [1.444, 2.505, 18.286], [1.59, 1.924, 14.965], [2.796, 9.884, 22.697], [3.914, 8.135, 22.986], [5.279, 1.132, 24.458], [1.696, 4.326, 17.178], [2.795, 6.389, 22.697], [3.912, 1.134, 22.983], [6.956, 8.215, 17.359], [5.673, 3.262, 18.294], [6.577, 9.878, 24.086], [2.796, 2.886, 22.695], [3.91, 8.177, 20.912], [8.047, 6.381, 22.698], [5.323, 2.878, 22.5], [7.721, 1.128, 24.508], [9.421, 8.211, 20.802], [8.135, 8.229, 19.016], [1.329, 9.882, 24.09], [3.244, 6.468, 20.07], [2.472, 4.636, 24.51], [9.352, 9.831, 18.543], [4.984, 10.26, 13.671], [7.721, 4.626, 24.507], [3.911, 4.637, 22.983], [7.726, 8.13, 24.514], [6.574, 2.877, 24.084], [4.103, 10.619, 15.556], [9.246, 1.106, 20.844], [8.036, 6.31, 19.545], [1.326, 2.884, 24.086], [9.296, 11.114, 16.833], [0.03, 4.635, 24.459], [8.048, 9.878, 22.697], [-0.258, 6.27, 20.323], [2.153, 10.333, 15.12], [9.165, 8.13, 22.989], [9.161, 4.629, 22.984], [0.077, 9.873, 22.506], [6.576, 6.379, 24.086], [2.892, 1.727, 16.619], [5.098, 9.838, 20.321], [2.478, 8.137, 24.516], [0.044, 10.066, 20.318], [6.72, 8.687, 20.247], [-0.147, 3.289, 19.079], [4.022, 1.053, 20.915], [5.325, 9.876, 22.502], [5.284, 8.13, 24.46], [8.747, 2.872, 20.036], [1.122, 7.425, 15.763], [5.28, 4.633, 24.458], [1.326, 6.385, 24.089], [1.124, 0.73, 19.177], [0.073, 2.878, 22.502], [4.25, 4.758, 20.859], [4.905, 2.793, 20.243], [5.324, 6.38, 22.501], [6.152, 1.036, 19.678], [0.074, 6.378, 22.504], [9.272, 4.64, 20.95], [1.52, 5.565, 20.182], [2.472, 1.136, 24.508], [8.046, 2.877, 22.694], [2.707, 6.951, 18.083], [0.035, 8.129, 24.465], [0.03, 1.134, 24.459], [8.3, 1.938, 18.093], [6.414, 5.793, 20.604], [1.341, 8.427, 19.862], [9.162, 1.129, 22.984], [8.176, 0.92, 15.195], [0.673, 1.429, 13.266], [4.602, 9.198, 18.416], [3.621, 1.938, 14.121], [5.442, 1.246, 16.59], [6.52, 1.648, 17.991], [4.232, 2.899, 17.211], [4.811, 1.384, 12.793], [0.278, 1.866, 16.538], [1.253, 8.167, 17.913], [3.285, 2.886, 18.979], [5.181, 6.429, 19.225], [7.444, 4.528, 14.985], [-0.281, 7.093, 18.313], [4.572, 8.767, 15.816], [5.116, 7.718, 17.325], [0.726, 8.758, 14.513], [4.241, 4.31, 16.048], [1.773, 3.877, 14.539], [2.553, 5.112, 15.736], [-0.311, 9.661, 15.784], [6.818, 3.866, 20.415], [6.184, 4.999, 13.755]]}, "run_times": ["melt and quench of 2 cells with the learned potential PET-MAD, 64 runs (167 atoms): 2,304 to 5,700 s each on 4 vCPUs (AMD EPYC, Intel Xeon).", "r²SCAN relaxation, 128 runs (167 atoms): 124 to 1,288 s each on 16 vCPUs (AMD EPYC, Intel Xeon).", "HSE06 single point, 3 runs (167 atoms): 437 to 602 s each on 16 vCPUs (AMD EPYC)."]}